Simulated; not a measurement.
{"formula": "In2SiF6", "space_group": "Fm-3m", "property": "band gap", "method": {"name": "HSE06, without phonons or spin–orbit coupling, but for the values that name the coupling", "program": "dft"}, "caution": "The crystal's structure or ground state is in some doubt; see the notes after the results.", "values": {"band_gap_eV": 4.69, "gap_type": "direct", "valence_top_at": "X", "conduction_bottom_at": "X", "least_direct_gap_eV": 4.69, "band_gap_with_spin_orbit_eV": 4.66}, "structure": {"cell": {"a": 8.439}, "sites": [["In", "8c", 0.25, 0.25, 0.25], ["Si", "4a", 0, 0, 0], ["F", "24e", 0.2014, 0, 0]], "relaxed_in": "r²SCAN", "starting_structure": "a calculated one, made by putting other elements into a structure from the Materials Project or the Crystallography Open Database and relaxing it with the learned potential PET-OMat"}, "ground_state": {"method": "r²SCAN", "program": "dft", "energy_above_hull_meV_per_atom": 23, "band_gap_eV": 4.09, "magnetic_order": "none"}, "notes_on_the_results": {"notes": ["The gap with spin–orbit coupling is HSE06's, less the 0.03 eV that the coupling takes from the gap in r²SCAN on this structure.", "The remaining notes are on the crystal's structure and ground state.", "The crystal lies 23 meV per atom above another structure of this formula, one built by analogy with a form of In₂TiF₆, in space group Fmmm."], "on_the_method": {"known_error": "In our tests on ten ionic halides to which it gave 4 to 6 eV, HSE06 was 1.1 to 2.6 eV narrower than the measured band gap."}}, "run_times": {"this_property": ["HSE06 single point (9 atoms, 4×4×4 k-mesh): 4 s on 16 vCPUs (AMD EPYC).", "r²SCAN+SOC single point with band energies (9 atoms, 4×4×4 k-mesh, with a search for the band edges over many further k-points): 7 s on 16 vCPUs (AMD EPYC).", "Together these used 2.9 vCPU-minutes.", "Of these, the runs added for a study of the band edges with spin–orbit coupling (methods run: r²SCAN+SOC) used 1.9 vCPU-minutes.", "A calculation may also rest on runs that weren't added for it."]}}